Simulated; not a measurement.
{"formula": "CoSbSe", "space_group": "P2/m", "property": "magnetic ground state among collinear orders", "method": {"name": "r²SCAN", "program": "dft", "known_error": "On metals of V to Ni other than oxides and halides in our tests, it told rightly whether a magnet has a net moment or is an antiferromagnet in 82 of 96, made strong magnets' net moments 14% too large on average, and gave moments to 13 of 22 that have no magnetic order. Its competing phases and elements may have used any of our builds. Put on one zero, their energies agreed within 0.13 meV per atom in nine of ten, but about one magnetic run in fifty ended in another state."}, "notes": ["The moments are spins alone, and a site's is that within a sphere whose radius is about 0.4 of its atom's shortest bond.", "A label such as Co1 counts that element's sites, in the structure's order.", "The values with spin–orbit coupling rest on a further run, with no atom moved and the spins started along c. All the others leave it out.", "Moments that are too large can reverse the polarisation's sign, as they do in iron.", "In our tests r²SCAN made most magnetic metals' net moments too large, a few by over half. A weak moment can be several times too large, and even a large one may not be real."], "caution": "Some of these results are doubtful; see the notes after them.", "values": {"magnetic_order": "ferromagnetic", "kind_of_order_is_decided_in_this_method": true, "net_moment_μB_per_formula_unit": 0.2, "magnetisation_T": 0.041, "site_moments_μB": {"Co1": 0.3, "Co2": 0.04, "Se": 0.03}, "spin_polarisation_at_fermi_level_percent": -14, "with_spin_orbit": {"sizes_of_spin_moments_μB": {"Co": {"from": 0.05, "to": 0.33}}, "net_spin_moment_μB_per_formula_unit": 0.23}, "without_it_on_the_same_k_points": {"sizes_of_spin_moments_μB": {"Co": {"from": 0.05, "to": 0.33}}, "net_spin_moment_μB_per_formula_unit": 0.23}, "list_of_orders": [{"order": "parallel spins", "energy_meV_per_magnetic_atom": 0}, {"order": "no moments", "energy_meV_per_magnetic_atom": 4.8}]}, "structure": {"cell": {"a": 5.299, "b": 3.542, "c": 6.061, "beta": 95.43}, "sites": [["Co", "1a", 0, 0, 0], ["Co", "1h", 0.5, 0.5, 0.5], ["Sb", "2m", 0.218, 0, 0.6469], ["Se", "2n", 0.2656, 0.5, 0.1448]], "relaxed_in": "r²SCAN", "starting_structure": "a calculated one from the Materials Project"}, "ground_state": {"method": "r²SCAN", "program": "dft", "energy_above_hull_meV_per_atom": 122}, "notes_on_the_results": {"notes": ["By their coarse meshes of k-points, the list's energies can be several meV off.", "The polarisation is averaged over about 0.1 eV, and is negative since it favours the minority spin.", "The crystal lies 122 meV per atom above another structure of this formula, one built by analogy with a form of CoSbS, in space group Pmn2_1.", "DFT often gives a metal weak moments that the real one lacks, so this one's may not be real.", "This is the lowest state found from 15 collinear starts. The list's distances and energies, per magnetic atom, are from rougher runs with fewer k-points, on the structure relaxed from parallel spins. With the full k-points, and relaxed only where that promised a gain, the best other state lies 5.1 meV per magnetic atom higher. The atoms that count as magnetic here are half of the Co."]}}